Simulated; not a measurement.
{"formula": "RbK2YV2O8", "space_group": "P-3m1", "property": "effective masses", "method": {"name": "r²SCAN without spin–orbit coupling or phonons, as the bare bands' conductivity masses, averaged over each edge's carriers at 300 K", "program": "The DFT code and BoltzTraP2 26.3.1", "known_error": "We have no test on bands as narrow as its holes', whose masses depend strongly on the functional, and whose real carriers often hop as small polarons, while in our tests the electrons' masses of 12 semiconductors were 8% off HSE06's."}, "notes": ["A carrier's mass is the harmonic mean over directions.", "The distance to the next band is the least at one k-point, among the states within 0.1 eV of the edge.", "The remaining notes are on the crystal's structure and ground state.", "In a chromate or an alkali metal's vanadate, the gap in r²SCAN can be too wide, as four were by 15 to 23% in our tests."], "values": {"electron_mass_mₑ": 1.8, "electron_masses_by_direction_mₑ": {"in the ab plane": 1.4, "along c": 3.5}, "electron_density_of_states_mass_mₑ": 2.8, "effective_density_of_conduction_states_at_300_K_per_cm3": 1.1e+20, "conduction_bottom_at": "Γ", "distance_to_the_next_conduction_band_eV": 0.0, "hole_mass_mₑ": 3.5, "hole_masses_by_direction_mₑ": {"in the ab plane": 3.5, "along c": 3.6}, "hole_density_of_states_mass_mₑ": 10, "effective_density_of_valence_states_at_300_K_per_cm3": 8e+20, "valence_top_at": "M", "distance_to_the_next_valence_band_eV": 0.0}, "structure": {"cell": {"a": 5.938, "c": 7.629}, "sites": [["Rb", "1a", 0, 0, 0], ["K", "2d", "1/3", "2/3", 0.3109], ["Y", "1b", 0, 0, 0.5], ["V", "2d", "1/3", "2/3", 0.755], ["O", "2d", "1/3", "2/3", 0.971], ["O", "6i", 0.1756, 0.8244, 0.6748]], "relaxed_in": "r²SCAN", "starting_structure": "a calculated one from the Materials Project"}, "ground_state": {"method": "r²SCAN", "program": "dft", "energy_above_hull_meV_per_atom": 0, "magnetic_order": "none"}, "notes_on_the_results": {"notes": ["Two bands meet at the conduction bottom, to within 5 meV."]}, "run_times": {"this_property": ["r²SCAN single point with band energies, 2 runs (14 atoms, 48 k-points): 8 s (bands at 1 k-point) and 18 s (bands at 38 k-points) on 4 vCPUs (Intel Xeon).", "r²SCAN single point with band energies, 4 runs (14 atoms, 48 k-points): from 9 s (bands at 263 k-points) to 18 s (bands at 320 k-points) on 16 vCPUs (Intel Xeon), summing to 60 s.", "BoltzTraP2, band interpolation and Boltzmann transport (14 atoms, 9 bands, 494 irreducible k-points): 5 s on 4 vCPUs (AMD EPYC).", "Together these used 18 vCPU-minutes."]}}